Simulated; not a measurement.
{"series": "Wet etching of SiH₂(GeH₃)–GeH₃, with 1 further water molecule", "what_changes": "the etchant", "about": "These values are gathered from the members' own records, and the series may have further members that aren't given here. A pair of members is compared in the methods that have both. The methods disagree on it if two put it in opposite orders, each by more than any stated margin, and it's otherwise too close to tell if one is within that margin. Signs are counted likewise. A percentage is null where the mean size is within the margin. Agreement between methods doesn't show that they're right.", "quantities": [{"quantity": "the free-energy barrier at 25 °C, in kJ/mol, as the largest rise from the separate reactants, their complex or an intermediate", "methods_and_checks": ["Each cluster is a free molecule, whose name gives the bond that breaks after a dash, or as atoms 1 and 2 of its SMILES, and one step's rate isn't a film's etch rate. The functionals' values are def2-TZVPD single points by PySCF 2.15.1, in SMD water unless another continuum is named, on B3LYP-D4's structures, which a learned potential proposed, and with B3LYP-D4's vibrations. Any CCSD(T) is Psi4 1.11's DLPNO, with MP2's correction to the basis limit and ωB97M-V's solvation. The separate reactants are the cluster alone, and the etchant with its waters, each at 1 mol/L but for water, which is pure. Every method's barrier is along the path whose top is the lowest found by ωB97M-V, though it may start from a minimum beside that path, and every method's highest free energy is on that same path, which needn't be the lowest by the other methods. These calculations missed their check against measurements. ωB97M-V's barriers are 13 kJ/mol (17%) off on average for molecules in water, and order 49 of 53 clearly different pairs rightly, but its differences are about as far off as the measured ones are large. Against films' etch rates it's 27 kJ/mol (30%) off for Si, Ge and their compounds, and 44 (54%) too low for metals' oxides. It orders only 24 of 35 clear pairs of films rightly, and wrongly makes nitride faster than silica in dilute HF, and Ge slower than Si in H₂O₂.", {"for": ["OH⁻", "F⁻", "HF₂⁻", "HO₂⁻, as an oxidant"], "about": "The continuum alone hydrates a small ion too weakly, so with few waters the separate reactants lie too high, by tens of kJ/mol where there are none, and the levels above them are too low. The barrier can still be much higher, with so little water to carry a proton or hydrate the group that leaves."}, {"for": ["OH⁻"], "about": "Water's own path also runs in such a bath, so a barrier above water's doesn't mean that this etchant slows the step."}, {"for": ["H₂O₂, as an oxidant", "HO₂⁻, as an oxidant"], "about": "In our oxidations by peroxides, ωB97M-V is on average 14 kJ/mol (about 12% of the barrier) above CCSD(T) at 100 highest saddles whose O–O is over 1.7 Å, by up to 49, but on average level with it at 292 shorter ones. So a barrier with a long O–O is probably too high, and its choice between two mechanisms with unlike O–O lengths is unreliable."}, {"for": ["H₂O₂, as an oxidant", "HO₂⁻, as an oxidant"], "about": "The products' complex is the lowest oxidised form that was found, which may lie further steps beyond the last saddle."}], "members": [{"member": "water", "note": "Direct.", "ωB97M-V": 142.5, "PBE0-D3(BJ)": 141.6, "r²SCAN-D4": 136.5, "LC-ωPBE-D3(BJ)": 158.5, "CCSD(T)": 153.9, "ωB97M-V in C-PCM": 143.4}, {"member": "OH⁻", "note": "Associative.", "ωB97M-V": 38.7, "PBE0-D3(BJ)": 42.9, "r²SCAN-D4": 37.9, "LC-ωPBE-D3(BJ)": 44.7, "CCSD(T)": 44.6, "ωB97M-V in C-PCM": 31.7}, {"member": "HF", "note": "Associative. Its record lists a doubt.", "ωB97M-V": 133.9, "PBE0-D3(BJ)": 139.1, "r²SCAN-D4": 133.3, "LC-ωPBE-D3(BJ)": 153.2, "CCSD(T)": 145.7, "ωB97M-V in C-PCM": 161.7}, {"member": "F⁻", "note": "Associative.", "ωB97M-V": 39.8, "PBE0-D3(BJ)": 48.7, "r²SCAN-D4": 34.8, "LC-ωPBE-D3(BJ)": 59.3, "CCSD(T)": 47.8, "ωB97M-V in C-PCM": 31.8}, {"member": "HF₂⁻", "note": "Associative. Its record lists a doubt.", "ωB97M-V": 96.7, "PBE0-D3(BJ)": 101.7, "r²SCAN-D4": 87.1, "LC-ωPBE-D3(BJ)": 111.0, "CCSD(T)": 106.2, "ωB97M-V in C-PCM": 95.6}, {"member": "H₂O₂, as an oxidant", "note": "Oxidation in one step.", "ωB97M-V": 139.7, "PBE0-D3(BJ)": 142.2, "r²SCAN-D4": 133.6, "LC-ωPBE-D3(BJ)": 149.7, "CCSD(T)": 151.1, "ωB97M-V in C-PCM": 148.2}, {"member": "HO₂⁻, as an oxidant", "note": "Oxidation in several steps.", "ωB97M-V": 38.6, "PBE0-D3(BJ)": 36.0, "r²SCAN-D4": 30.4, "LC-ωPBE-D3(BJ)": 63.3, "CCSD(T)": 36.6, "ωB97M-V in C-PCM": 36.5}], "agreement": {"margin": 4.0, "all methods": {"on_each_member's_sign": {"agree": 7, "disagree": 0}, "on_each_pair's_order": {"agree": 15, "disagree": 5, "too_close_to_tell": 1}}, "PBE0-D3(BJ) against ωB97M-V": {"on_each_member's_sign": {"agree": 7, "disagree": 0}, "on_each_pair's_order": {"agree": 15, "disagree": 0, "too_close_to_tell": 6}, "mean_difference": 3.19, "mean_absolute_difference_as_percent_of_the_mean_size": 4.7, "mean_absolute_difference_in_changes_between_members_as_percent_of_their_mean_size": 8.1}, "r²SCAN-D4 against ωB97M-V": {"on_each_member's_sign": {"agree": 7, "disagree": 0}, "on_each_pair's_order": {"agree": 15, "disagree": 0, "too_close_to_tell": 6}, "mean_difference": -5.19, "mean_absolute_difference_as_percent_of_the_mean_size": 5.8, "mean_absolute_difference_in_changes_between_members_as_percent_of_their_mean_size": 7.1}, "LC-ωPBE-D3(BJ) against ωB97M-V": {"on_each_member's_sign": {"agree": 7, "disagree": 0}, "on_each_pair's_order": {"agree": 16, "disagree": 0, "too_close_to_tell": 5}, "mean_difference": 15.7, "mean_absolute_difference_as_percent_of_the_mean_size": 17.4, "mean_absolute_difference_in_changes_between_members_as_percent_of_their_mean_size": 13.2}, "CCSD(T) against ωB97M-V": {"on_each_member's_sign": {"agree": 7, "disagree": 0}, "on_each_pair's_order": {"agree": 17, "disagree": 0, "too_close_to_tell": 4}, "mean_difference": 8.0, "mean_absolute_difference_as_percent_of_the_mean_size": 9.5, "mean_absolute_difference_in_changes_between_members_as_percent_of_their_mean_size": 9.2}, "ωB97M-V in C-PCM against ωB97M-V": {"on_each_member's_sign": {"agree": 7, "disagree": 0}, "on_each_pair's_order": {"agree": 15, "disagree": 2, "too_close_to_tell": 4}, "mean_difference": 2.71, "mean_absolute_difference_as_percent_of_the_mean_size": 8.8, "mean_absolute_difference_in_changes_between_members_as_percent_of_their_mean_size": 23.3}}}, {"quantity": "the path's highest free energy above the separate reactants at 25 °C, in kJ/mol", "methods_and_checks": ["Each cluster is a free molecule, whose name gives the bond that breaks after a dash, or as atoms 1 and 2 of its SMILES, and one step's rate isn't a film's etch rate. The functionals' values are def2-TZVPD single points by PySCF 2.15.1, in SMD water unless another continuum is named, on B3LYP-D4's structures, which a learned potential proposed, and with B3LYP-D4's vibrations. Any CCSD(T) is Psi4 1.11's DLPNO, with MP2's correction to the basis limit and ωB97M-V's solvation. The separate reactants are the cluster alone, and the etchant with its waters, each at 1 mol/L but for water, which is pure. Every method's barrier is along the path whose top is the lowest found by ωB97M-V, though it may start from a minimum beside that path, and every method's highest free energy is on that same path, which needn't be the lowest by the other methods. These calculations missed their check against measurements. ωB97M-V's barriers are 13 kJ/mol (17%) off on average for molecules in water, and order 49 of 53 clearly different pairs rightly, but its differences are about as far off as the measured ones are large. Against films' etch rates it's 27 kJ/mol (30%) off for Si, Ge and their compounds, and 44 (54%) too low for metals' oxides. It orders only 24 of 35 clear pairs of films rightly, and wrongly makes nitride faster than silica in dilute HF, and Ge slower than Si in H₂O₂.", {"for": ["OH⁻", "F⁻", "HF₂⁻", "HO₂⁻, as an oxidant"], "about": "The continuum alone hydrates a small ion too weakly, so with few waters the separate reactants lie too high, by tens of kJ/mol where there are none, and the levels above them are too low. The barrier can still be much higher, with so little water to carry a proton or hydrate the group that leaves."}, {"for": ["OH⁻"], "about": "Water's own path also runs in such a bath, so a barrier above water's doesn't mean that this etchant slows the step."}, {"for": ["H₂O₂, as an oxidant", "HO₂⁻, as an oxidant"], "about": "In our oxidations by peroxides, ωB97M-V is on average 14 kJ/mol (about 12% of the barrier) above CCSD(T) at 100 highest saddles whose O–O is over 1.7 Å, by up to 49, but on average level with it at 292 shorter ones. So a barrier with a long O–O is probably too high, and its choice between two mechanisms with unlike O–O lengths is unreliable."}, {"for": ["H₂O₂, as an oxidant", "HO₂⁻, as an oxidant"], "about": "The products' complex is the lowest oxidised form that was found, which may lie further steps beyond the last saddle."}], "members": [{"member": "water", "ωB97M-V": 142.5, "PBE0-D3(BJ)": 141.6, "r²SCAN-D4": 136.5, "LC-ωPBE-D3(BJ)": 158.5, "CCSD(T)": 153.9, "ωB97M-V in C-PCM": 143.4}, {"member": "OH⁻", "ωB97M-V": 38.7, "PBE0-D3(BJ)": 42.9, "r²SCAN-D4": 37.9, "LC-ωPBE-D3(BJ)": 44.7, "CCSD(T)": 44.6, "ωB97M-V in C-PCM": 31.7}, {"member": "HF", "ωB97M-V": 133.9, "PBE0-D3(BJ)": 139.1, "r²SCAN-D4": 133.3, "LC-ωPBE-D3(BJ)": 153.2, "CCSD(T)": 145.7, "ωB97M-V in C-PCM": 161.7}, {"member": "F⁻", "ωB97M-V": 39.8, "PBE0-D3(BJ)": 48.7, "r²SCAN-D4": 34.8, "LC-ωPBE-D3(BJ)": 59.3, "CCSD(T)": 47.8, "ωB97M-V in C-PCM": 31.8}, {"member": "HF₂⁻", "ωB97M-V": 96.7, "PBE0-D3(BJ)": 101.7, "r²SCAN-D4": 87.1, "LC-ωPBE-D3(BJ)": 111.0, "CCSD(T)": 106.2, "ωB97M-V in C-PCM": 95.6}, {"member": "H₂O₂, as an oxidant", "ωB97M-V": 139.7, "PBE0-D3(BJ)": 142.2, "r²SCAN-D4": 133.6, "LC-ωPBE-D3(BJ)": 149.7, "CCSD(T)": 151.1, "ωB97M-V in C-PCM": 148.2}, {"member": "HO₂⁻, as an oxidant", "ωB97M-V": 38.6, "PBE0-D3(BJ)": 36.0, "r²SCAN-D4": 30.4, "LC-ωPBE-D3(BJ)": 63.3, "CCSD(T)": 36.6, "ωB97M-V in C-PCM": 36.5}], "agreement": {"margin": 4.0, "all methods": {"on_each_member's_sign": {"agree": 7, "disagree": 0}, "on_each_pair's_order": {"agree": 15, "disagree": 5, "too_close_to_tell": 1}}, "PBE0-D3(BJ) against ωB97M-V": {"on_each_member's_sign": {"agree": 7, "disagree": 0}, "on_each_pair's_order": {"agree": 15, "disagree": 0, "too_close_to_tell": 6}, "mean_difference": 3.19, "mean_absolute_difference_as_percent_of_the_mean_size": 4.7, "mean_absolute_difference_in_changes_between_members_as_percent_of_their_mean_size": 8.1}, "r²SCAN-D4 against ωB97M-V": {"on_each_member's_sign": {"agree": 7, "disagree": 0}, "on_each_pair's_order": {"agree": 15, "disagree": 0, "too_close_to_tell": 6}, "mean_difference": -5.19, "mean_absolute_difference_as_percent_of_the_mean_size": 5.8, "mean_absolute_difference_in_changes_between_members_as_percent_of_their_mean_size": 7.1}, "LC-ωPBE-D3(BJ) against ωB97M-V": {"on_each_member's_sign": {"agree": 7, "disagree": 0}, "on_each_pair's_order": {"agree": 16, "disagree": 0, "too_close_to_tell": 5}, "mean_difference": 15.7, "mean_absolute_difference_as_percent_of_the_mean_size": 17.4, "mean_absolute_difference_in_changes_between_members_as_percent_of_their_mean_size": 13.2}, "CCSD(T) against ωB97M-V": {"on_each_member's_sign": {"agree": 7, "disagree": 0}, "on_each_pair's_order": {"agree": 17, "disagree": 0, "too_close_to_tell": 4}, "mean_difference": 8.0, "mean_absolute_difference_as_percent_of_the_mean_size": 9.5, "mean_absolute_difference_in_changes_between_members_as_percent_of_their_mean_size": 9.2}, "ωB97M-V in C-PCM against ωB97M-V": {"on_each_member's_sign": {"agree": 7, "disagree": 0}, "on_each_pair's_order": {"agree": 15, "disagree": 2, "too_close_to_tell": 4}, "mean_difference": 2.71, "mean_absolute_difference_as_percent_of_the_mean_size": 8.8, "mean_absolute_difference_in_changes_between_members_as_percent_of_their_mean_size": 23.3}}}, {"quantity": "the free energy of the whole reaction with the neutral reagent, between separate molecules with no explicit water at 25 °C, in kJ/mol", "methods_and_checks": ["Each cluster is a free molecule, whose name gives the bond that breaks after a dash, or as atoms 1 and 2 of its SMILES, and one step's rate isn't a film's etch rate. The functionals' values are def2-TZVPD single points by PySCF 2.15.1, in SMD water unless another continuum is named, on B3LYP-D4's structures, which a learned potential proposed, and with B3LYP-D4's vibrations. Any CCSD(T) is Psi4 1.11's DLPNO, with MP2's correction to the basis limit and ωB97M-V's solvation. The separate reactants are the cluster alone, and the etchant with its waters, each at 1 mol/L but for water, which is pure.", "Against eight measured equilibria, ωB97M-V's net reactions are 28 kJ/mol (109%) too favourable for the four in which HF replaces a borate's OH, and 6 (47%) off on average for the rest.", {"for": ["HF"], "about": "Against the NBS tables (Wagman et al., J. Phys. Chem. Ref. Data 11, Suppl. 2, 1982), ωB97M-V in SMD hydrates a lone HF 14 kJ/mol (43%) too weakly, and a water 4 kJ/mol (16%) too strongly, which by itself makes the side with HF too high."}], "members": [{"member": "water", "ωB97M-V": -59.7, "PBE0-D3(BJ)": -43.1, "r²SCAN-D4": -55.2, "LC-ωPBE-D3(BJ)": -50.8, "CCSD(T)": -54.7, "ωB97M-V in C-PCM": -63.8}, {"member": "HF", "ωB97M-V": -91.7, "PBE0-D3(BJ)": -72.5, "r²SCAN-D4": -87.4, "LC-ωPBE-D3(BJ)": -81.4, "CCSD(T)": -86.2, "ωB97M-V in C-PCM": -91.9}, {"member": "H₂O₂, as an oxidant", "ωB97M-V": -418.2, "PBE0-D3(BJ)": -396.6, "r²SCAN-D4": -407.6, "LC-ωPBE-D3(BJ)": -411.7, "CCSD(T)": -424.5, "ωB97M-V in C-PCM": -415.4}], "agreement": {"margin": 4.0, "all methods": {"on_each_member's_sign": {"agree": 3, "disagree": 0}, "on_each_pair's_order": {"agree": 3, "disagree": 0}}, "PBE0-D3(BJ) against ωB97M-V": {"on_each_member's_sign": {"agree": 3, "disagree": 0}, "on_each_pair's_order": {"agree": 3, "disagree": 0}, "mean_difference": 19.1, "mean_absolute_difference_as_percent_of_the_mean_size": 10.1, "mean_absolute_difference_in_changes_between_members_as_percent_of_their_mean_size": 1.4}, "r²SCAN-D4 against ωB97M-V": {"on_each_member's_sign": {"agree": 3, "disagree": 0}, "on_each_pair's_order": {"agree": 3, "disagree": 0}, "mean_difference": 6.47, "mean_absolute_difference_as_percent_of_the_mean_size": 3.4, "mean_absolute_difference_in_changes_between_members_as_percent_of_their_mean_size": 1.8}, "LC-ωPBE-D3(BJ) against ωB97M-V": {"on_each_member's_sign": {"agree": 3, "disagree": 0}, "on_each_pair's_order": {"agree": 3, "disagree": 0}, "mean_difference": 8.57, "mean_absolute_difference_as_percent_of_the_mean_size": 4.5, "mean_absolute_difference_in_changes_between_members_as_percent_of_their_mean_size": 1.1}, "CCSD(T) against ωB97M-V": {"on_each_member's_sign": {"agree": 3, "disagree": 0}, "on_each_pair's_order": {"agree": 3, "disagree": 0}, "mean_difference": 1.4, "mean_absolute_difference_as_percent_of_the_mean_size": 2.9, "mean_absolute_difference_in_changes_between_members_as_percent_of_their_mean_size": 3.3}, "ωB97M-V in C-PCM against ωB97M-V": {"on_each_member's_sign": {"agree": 3, "disagree": 0}, "on_each_pair's_order": {"agree": 3, "disagree": 0}, "mean_difference": -0.5, "mean_absolute_difference_as_percent_of_the_mean_size": 1.2, "mean_absolute_difference_in_changes_between_members_as_percent_of_their_mean_size": 1.9}}}]}